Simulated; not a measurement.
{"formula": "AlSbSeCl4", "space_group": "I-4", "property": "relaxed structure and formation energy", "method": {"name": "r²SCAN+rVV10", "program": "dft"}, "notes": ["A learned potential took the relaxation's first steps, and DFT finished it. No distortion of lower symmetry was looked for, except any that an order of spins or orbitals brings, so the crystal may be unstable against one.", "The values with spin–orbit coupling rest on a further run, with no atom moved. All the others leave it out.", "The hull is built from a list of measured and predicted phases of these elements, in the same method. Most of those were relaxed by a learned potential and then loosely by DFT, which in a few left the potential's cell as it was.", "A label such as Cl1 counts that element's sites, in the structure's order.", "The formation energy is relative to fcc Al, rhombohedral Sb, trigonal Se and Cl₂ molecules.", "Our list of phases has no other structure of this formula, so none was compared.", "The gap of a halide in r²SCAN+rVV10 is typically 25 to 35% too narrow, by our tests.", "With spin–orbit coupling a gap in r²SCAN+rVV10 is usually too narrow, so it needn't be nearer the real one than the gap without."], "structure": {"cell": {"a": 11.881, "c": 10.945}, "sites": [["Al", "8g", 0.073, 0.196, 0.2143], ["Sb", "8g", 0.0582, 0.3462, 0.8716], ["Se", "8g", 0.0546, 0.355, 0.6184], ["Cl", "8g", 0.0516, 0.3641, 0.1367], ["Cl", "8g", 0.0845, 0.8667, 0.2739], ["Cl", "8g", 0.1061, 0.846, 0.932], ["Cl", "8g", 0.185, 0.1994, 0.3688]], "relaxed_in": "r²SCAN+rVV10", "before_relaxation": {"source": "a guess, made by putting other elements into another crystal's structure, and relaxing or resizing it with learned potentials", "space_group": "I-4", "cell": {"a": 12.083, "c": 11.184}, "sites": [["Al", "8g", 0.0782, 0.1989, 0.2102], ["Sb", "8g", 0.0548, 0.3473, 0.8703], ["Se", "8g", 0.0515, 0.3558, 0.6219], ["Cl", "8g", 0.0551, 0.3641, 0.1323], ["Cl", "8g", 0.075, 0.8656, 0.2691], ["Cl", "8g", 0.1083, 0.842, 0.932], ["Cl", "8g", 0.1904, 0.205, 0.3597]]}}, "values": {"formation_energy_eV_per_atom": -1.336, "energy_above_hull_meV_per_atom": 7, "cohesive_energy_eV_per_atom": 3.41, "band_gap_eV": 2.66, "gap_is_direct": false, "least_direct_gap_eV": 2.69, "density_g_per_cm3": 3.18, "volume_Å3_per_atom": 27.59, "magnetic_order": "none", "formation_energy_with_spin_orbit_eV_per_atom": -1.332, "band_gap_with_spin_orbit_eV": 2.32, "least_direct_gap_with_spin_orbit_eV": 2.35, "dimensions_of_bonding": 3, "is_polar": false, "nearest_neighbours_Å": {"Al–Cl": 2.12, "Sb–Se": 2.68}, "neighbours": {"Al": "4 Cl (1 at 2.12, 2 at 2.15 and 1 at 2.19 Å) [AlCl₄ tetrahedron, angles 102 to 117°]", "Sb": "3 Se (1 at 2.68, 1 at 2.69 and 1 at 2.77 Å) and 3 Cl (1 at 2.91, 1 at 3.08 and 1 at 3.10 Å) [1 more Cl at 3.61 Å]", "Se": "3 Sb (1 at 2.68, 1 at 2.69 and 1 at 2.77 Å)", "Cl1, Cl3 and Cl4": "1 Al at 2.15 to 2.19 Å and 1 Sb at 2.91 to 3.10 Å (Al–Cl–Sb 109 to 128°)", "Cl2": "1 Al at 2.12 Å"}, "shortest_distances_of_other_pairs_Å": {"Sb–Sb": 3.84}, "lowest_mixture_of_other_formulas": [{"formula": "AlCl3", "space_group": "C2/m", "share_of_atoms": 0.571, "formation_energy_eV_per_atom": -1.856, "structure_is_from": "the Materials Project"}, {"formula": "SbSeCl", "space_group": "Pnma", "share_of_atoms": 0.429, "formation_energy_eV_per_atom": -0.659, "structure_is_by_analogy": true}], "energy_above_that_mixture_meV_per_atom": 7}, "notes_on_the_results": {"notes": ["Through its 4 Cl, Al shares corners with 3 Sb. Through its 3 Se and 3 Cl, Sb shares edges with 3 Sb, and corners with 3 Al.", "No moments survive from a start with parallel spins.", "The band gap is indirect, from the zone-boundary point k = (0.5, 0.5, 0) to the zone-boundary point k = (0.5, 0, 0.5). The least direct gap lies at the zone-boundary point k = (0.5, 0.5, 0). Here k is in the reciprocal axes of the conventional cell."], "on_the_method": {"known_error": "On compounds with a large volume per atom in our tests, it missed measured formation enthalpies by 0.06 eV per atom and volumes by 1.7% on average. Its competing phases and elements may have used any of our builds. Put on one zero, their energies agreed within 0.13 meV per atom in nine of ten, but about one magnetic run in fifty ended in another state."}}, "run_times": {"relaxation_and_ground_state": ["The learned potential PET-MAD, first guess at the structure, which DFT may not use (28 atoms): 14 s on 4 vCPUs (AMD EPYC).", "r²SCAN+rVV10 single point (28 atoms, 16 k-points, spin-polarised): 24 s on 16 vCPUs (Intel Xeon).", "r²SCAN+rVV10 single point (28 atoms, 2×2×2 k-mesh): 23 s on 4 vCPUs (Intel Xeon).", "r²SCAN+rVV10 relaxation, 2 runs (28 atoms): 27 s (4×4×4 k-mesh, 2 steps) and 42 s (16 k-points, 9 steps) on 16 vCPUs (Intel Xeon).", "r²SCAN+rVV10 single point with band energies, 2 runs (28 atoms, 3×3×3 k-mesh): 19 s (bands at 14 k-points) and 27 s (bands at 15 k-points) on 16 vCPUs (Intel Xeon).", "r²SCAN+rVV10+SOC single point with band energies, 2 runs (28 atoms, 2×2×2 k-mesh): 37 s (bands at 7 k-points) and 45 s (with a search for the band edges over many further k-points) on 16 vCPUs (Intel Xeon).", "Together these used 61 vCPU-minutes."]}}